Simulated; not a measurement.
{"formula": "Y2Ag2GeSi", "space_group": "P-6m2", "property": "orbital make-up of the electronic states", "method": {"name": "r²SCAN, with Löwdin's projections of the states", "program": "our DFT code", "known_error": "In our tests on 61 crystals, our DFT code and VASP agreed within 0.05 eV on a centre and 1 point on a share nine times in ten, but another choice of orbitals often changes a share by 10 to 60% of itself, and typically moves a centre by 0.1 eV, or by 0.3 for an early metal's d and 0.7 for a metal's p."}, "notes": ["Our DFT code projects the states on free atoms' orbitals, made orthogonal by Löwdin's method, and our own script averages over energy, so counts and shares are approximate.", "A shell's centre is the mean energy of the middle 80% of its filled states, over all its element's atoms, and its marks are the means around their 10% and 90% points. Its count includes its share of the bonds, so a formally empty shell has one too.", "Energies are from the Fermi level, and states are counted down to −12 eV, or −17 for Y 4d, Ge 4s, Ge 4p and Si 3p. A shell may have gaps between its marks, so its centre is a mean and needn't be a level. Weight in a distant band can pull a mark far out, and the centre too.", "Densities of states are of both spins, and are converged to about 5%, except beside narrow peaks and in dips. Those at the Fermi level are averaged over about 0.1 eV, so beside a steep edge they take in its tail.", "The rest of the states lies in shells that aren't named, such as most elements' outer s, or in no orbital, as between the atoms. Most metals' empty p shells aren't projected on, so their neighbours' counts and shares take in part of that weight.", "The d shell of Y is wide enough to take in part of the neighbours' states, so its weight in the filled states and at the Fermi level can be too high."], "structure": {"cell": {"a": 4.396, "c": 7.533}, "sites": [["Y", "2g", 0, 0, 0.2487], ["Ag", "1c", "1/3", "2/3", 0], ["Ag", "1f", "2/3", "1/3", 0.5], ["Ge", "1d", "1/3", "2/3", 0.5], ["Si", "1e", "2/3", "1/3", 0]], "relaxed_in": "r²SCAN", "starting_structure": "a calculated one from the Open Quantum Materials Database"}, "values": {"filled_shells": {"Y 4d": {"electrons_per_atom": 2.0, "centre_eV": -2.71, "lower_mark_eV": -7.4, "upper_mark_eV": -0.7}, "Ag 4d": {"electrons_per_atom": 9.7, "centre_eV": -5.77, "lower_mark_eV": -6.4, "upper_mark_eV": -4.6}, "Ge 4s": {"electrons_per_atom": 1.4, "centre_eV": -9.05, "lower_mark_eV": -10.0, "upper_mark_eV": -4.3}, "Ge 4p": {"electrons_per_atom": 3.5, "centre_eV": -2.63, "lower_mark_eV": -6.0, "upper_mark_eV": -0.9}, "Si 3p": {"electrons_per_atom": 3.4, "centre_eV": -2.62, "lower_mark_eV": -6.0, "upper_mark_eV": -0.9}}, "states_at_the_fermi_level_per_eV_per_atom": 0.23, "mean_states_per_eV_per_atom_in_ranges_from_the_fermi_level": {"−1.5 to 0 eV": 0.46, "−0.3 to 0 eV": 0.14, "0 to 0.3 eV": 0.46, "0 to 1.5 eV": 0.43}, "shares_at_the_fermi_level_percent": {"Y 4d": 66, "Ge 4p": 8, "Si 3p": 8, "Ag 4d": 7, "Ge 4s": 1, "the rest": 10}, "states_at_the_fermi_level_per_eV_per_atom_of_its_element": {"Y 4d": 0.46, "Ag 4d": 0.048, "Ge 4s": 0.007, "Ge 4p": 0.11, "Si 3p": 0.11}}, "ground_state": {"method": "r²SCAN", "program": "our DFT code", "energy_above_hull_meV_per_atom": 67, "magnetic_order": "none"}, "notes_on_the_results": {"notes": ["Within 1.5 eV of the Fermi level the density of states, per eV and atom and averaged over about 0.1 eV, is highest (0.90) at −0.90 eV. It stays above half of that from −2.53 to −0.73 eV, which reaches beyond those 1.5 eV. Within 1.5 eV of the Fermi level it is lowest (0.11) at −0.25 eV."]}, "run_times": {"this_property": ["Our DFT code, r²SCAN single point with density of states (6 atoms, 405 k-points, 2,601-point k-mesh for the density of states): 49 s on 4 vCPUs (Intel Xeon)."]}}